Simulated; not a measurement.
{"defect": "Cl in place of O", "place": "2.5 Å from the electrode's outer plane at interface 1", "stack": "amorphous SiO₂ between TaN(001) electrodes with 4.0 more O per nm²", "series": ["Cl in place of O, in a stack of amorphous SiO₂ between TaN(001) electrodes with 4.0 more O per nm², by its depth", "Impurities in place of O at interface 1, in a stack of amorphous SiO₂ between TaN(001) electrodes with 4.0 more O per nm², by the element", "Cl in place of O at the interface, for amorphous SiO₂ between electrodes, by the electrode"], "model": "The clean cell has 281 atoms and an area of 126 Å², with sides of 11.2 and 11.2 Å. It repeats the electrode and the oxide with no vacuum, so it's a shorted capacitor with two interfaces, whose outer planes of metal are 19.9 Å apart. The electrode is 5 atomic planes of stoichiometric rock-salt TaN(001). It has r²SCAN's lattice. The oxide has 5 O atoms beyond its formula for each interface. The learned potential PET-MAD melted the oxide and cooled it over 19 ps to its bulk's density, with springs that kept the electrode whole, the silica fully bonded and the layers from mixing. r²SCAN took the lowest of 3 such stacks, tried 28 local disturbances on it (none of the last round lowered it by over 0.06 eV), and relaxed its atoms and period. It is one model, and a real interface has many structures. A barrier comes from a straight line through the oxide's inner potentials, extended towards the metal, though in a glass they can bend. ", "method": "Plane-wave PAW DFT, with waves that fade out about a cutoff of 510 eV and end at 561, a shifted 2×2×1 k-mesh and 0.2 eV of Gaussian smearing, extrapolated to none. The meta-GGA r²SCAN relaxed all the atoms. The screened hybrid HSE06, the meta-GGA LAK and the GGA PBEsol are single points on its structures. Each functional's last run had a search for lower electronic states, and a free spin unless a note says otherwise. A hybrid gives the oxide the widest gap of these, and is the least suited to the metal. The learned potential PET-MAD relaxed 13 starts at this site. r²SCAN relaxed 1 of the resulting forms. Before r²SCAN's lowest form was chosen, another learned potential relaxed 64 distortions of the best so far, which gave no new form to try. The lattice is the clean stack's. Every formation energy includes r²SCAN's step to a 4×4×1 mesh, which is +0.01 eV. The oxide's band edges are its bulk's in the same functional, lined up by the potential at its inner atoms. A glass's lie in the tails of its bands. The cell is neutral, so any charge on the defect comes from the electrodes, whose Fermi level sets it. Every value is for this cell's 8.0 × 10¹³ defects per cm², with no correction to a lone defect. Inside the oxide that density favours smaller charges, lowers a positive defect's levels and raises a negative one's. No value has vibrations or temperature.", "known_errors": "Against 10 measured barriers for electrons, in stacks with stoichiometric interfaces, HSE06 was 1.34 eV off on average (42% of their size), mostly too low. That failed our check, as it did no better between like cases than predicting no change. Against 8 measured barriers for electrons, in stacks with oxidised interfaces, HSE06 was 0.80 eV off on average (25% of their size), mostly too low. That failed our check, as it did no better between like cases than predicting no change. A defect's shift of the barrier had the measured sign in 9 of 9 cases in HSE06, as a median over sites, though 7 of those medians were under 0.1 eV. No formation energy or size of a shift was checked. Where this model's barriers differ from a real gate's, a defect inside the oxide can take another charge there, and its energy differs by about its charge times that. In r²SCAN, doubling the cell's area (at one k-point) lowered the formation energies of charged defects inside the oxide by 0.07 to 0.21 eV in HfO₂ (four cases, averaging 3.5% of their mean size) and by 0.4 to 0.5 eV in SiO₂ (three, 23%). It moved two in amorphous Al₂O₃ by −0.1 and +0.7 eV, the second of which had rebuilt the small cell's glass, and two at an interface by up to 0.06 eV. A harder search, from other random starts, agreed within 0.02 eV in 22 of 23 sampled cases, and lowered one O vacancy in a glass by 1.4 eV (23%). Both used only PET-MAD. Further starts from another learned potential lowered 5 of 50 cases by over 0.1 eV, by a median of 0.4 eV (19%) and up to 4.8, and the method says whether this case had those. No search annealed, so a lower form can still be missed, above all in a glass.", "conventions": "A formation energy exchanges atoms with Cl₂ molecules and O₂ molecules. Edges and peaks count from the Fermi level, and the near atoms' places from the defect, with z rising through the oxide from interface 1 to 2. The barrier runs from the Fermi level to the oxide's conduction edge. The bands' shift fades towards a far electrode because the two are shorted. The barrier's shift follows that of the bands back to the nearer interface, and a positive one raises the electrode's effective work function. A peak is one in the density of Kohn–Sham states on the oxide's atoms near the defect, between −5 and +2.8 eV, and isn't a charge transition level. An orbital of both spins that lay wholly on those atoms would count as two states.", "the_site_in_the_clean_stack_in_r²SCAN": [{"atom": "O275", "bonds_angstrom": ["Si 1.62", "Ta 1.97"], "bader_charge": -1.48}], "formation_energy_eV": {"HSE06": 2.7, "LAK": 2.86, "r²SCAN": 2.76, "PBEsol": 2.58}, "electron_barrier_of_the_clean_interface_eV": {"HSE06": 3.34, "LAK": 2.73, "r²SCAN": 3.01, "PBEsol": 2.63}, "shift_of_that_barrier_eV": {"HSE06": -0.43, "LAK": -0.42, "r²SCAN": -0.41, "PBEsol": -0.38}, "agreement_of_the_functionals": {"formation_energy": "the same sign in all, with a spread of 0.28 eV, or 10% of its mean size", "shift_of_the_barrier": "the same sign in all, with a spread of 0.05 eV, or 12% of its mean size"}, "relaxed_structure": {"r²SCAN": {"bonds_angstrom": {"Cl282": {"Si195": 2.09, "Ta116": 2.67}}, "largest_move_of_a_host_atom_angstrom": {"within 5 Å": 0.7, "beyond": 0.4}, "near_atoms_angstrom": {"Cl282": [0.0, 0.0, 0.0], "Si195": [1.17, 0.38, 1.69], "Ta116": [0.17, -0.13, -2.66], "O151": [0.09, 0.68, 2.83], "O236": [1.82, -0.99, 2.15], "N112": [-1.94, -0.46, -2.25], "O180": [2.34, 1.42, 1.44], "O240": [-1.14, -3.03, -0.44], "N106": [-0.11, 2.07, -2.64], "O272": [-2.61, 2.17, 0.01], "O256": [-0.75, 2.82, 1.78], "O134": [-3.01, -1.64, 0.33], "N111": [0.82, -2.19, -2.58], "Si203": [-1.17, 1.67, 2.84], "O158": [-2.55, 0.99, 2.32], "O159": [2.18, 2.78, -0.68], "Si271": [-2.07, -2.86, 0.85]}}}, "electrons": {"HSE06": {"oxide_edges_nearest_the_defect_in_the_clean_stack_eV": {"valence": -4.13, "conduction": 3.34}, "those_edges_as_the_layer_of_defects_shifts_them_eV": {"valence": -4.34, "conduction": 3.13}, "peaks_that_it_adds_in_that_gap": "none found", "bader_electrons_gained_by_the_electrode": 0.54, "bader_charges": {"Cl282": -0.77, "Si195": 3.27, "Ta116": 1.88}, "their_changes_from_the_clean_stack": {"Si195": -0.06, "Ta116": -0.45}, "spin_on_the_near_atoms_muB": 0.0, "shift_of_the_oxide's_bands_eV_by_distance_from_that_interface": {"4 Å": -0.21, "8 Å": -0.29, "10 Å": -0.22, "13 Å": -0.14, "16 Å": -0.06}}, "LAK": {"oxide_edges_nearest_the_defect_in_the_clean_stack_eV": {"valence": -3.5, "conduction": 2.72}, "those_edges_as_the_layer_of_defects_shifts_them_eV": {"valence": -3.69, "conduction": 2.53}, "peaks_that_it_adds_in_that_gap": "none found", "bader_electrons_gained_by_the_electrode": 0.54, "bader_charges": {"Cl282": -0.8, "Si195": 3.33, "Ta116": 1.95}, "their_changes_from_the_clean_stack": {"Si195": -0.05, "Ta116": -0.44}, "spin_on_the_near_atoms_muB": 0.0, "shift_of_the_oxide's_bands_eV_by_distance_from_that_interface": {"4 Å": -0.21, "8 Å": -0.29, "10 Å": -0.21, "13 Å": -0.13, "16 Å": -0.06}}, "r²SCAN": {"oxide_edges_nearest_the_defect_in_the_clean_stack_eV": {"valence": -3.36, "conduction": 3.01}, "those_edges_as_the_layer_of_defects_shifts_them_eV": {"valence": -3.55, "conduction": 2.82}, "peaks_that_it_adds_in_that_gap": "none found", "bader_electrons_gained_by_the_electrode": 0.53, "bader_charges": {"Cl282": -0.78, "Si195": 3.29, "Ta116": 1.86}, "their_changes_from_the_clean_stack": {"Si195": -0.06, "Ta116": -0.43}, "spin_on_the_near_atoms_muB": 0.0, "shift_of_the_oxide's_bands_eV_by_distance_from_that_interface": {"4 Å": -0.2, "8 Å": -0.28, "10 Å": -0.21, "13 Å": -0.12, "16 Å": -0.05}}, "PBEsol": {"oxide_edges_nearest_the_defect_in_the_clean_stack_eV": {"valence": -3.0, "conduction": 2.63}, "those_edges_as_the_layer_of_defects_shifts_them_eV": {"valence": -3.17, "conduction": 2.46}, "peaks_that_it_adds_in_that_gap": "none found", "bader_electrons_gained_by_the_electrode": 0.5, "bader_charges": {"Cl282": -0.74, "Si195": 3.19, "Ta116": 1.76}, "their_changes_from_the_clean_stack": {"Si195": -0.07, "Ta116": -0.4}, "spin_on_the_near_atoms_muB": 0.0, "shift_of_the_oxide's_bands_eV_by_distance_from_that_interface": {"4 Å": -0.18, "8 Å": -0.25, "10 Å": -0.19, "13 Å": -0.11, "16 Å": -0.04}}}, "run_times": ["search of the defect's forms with the learned potential PET-MAD (281 atoms): 230 s on 16 vCPUs (AMD EPYC).", "relaxation with r²SCAN, 2 runs (281 atoms): 135 to 652 s each on 16 vCPUs (AMD EPYC, Intel Xeon).", "single point with r²SCAN, 4 runs (281 atoms): 427 to 2,451 s each on 32 vCPUs (AMD EPYC, AMD EPYC 9755).", "relaxations with a learned potential, and not DFT (281 atoms): 12 s on one shared H100.", "relaxation with r²SCAN (281 atoms): 22 s on one H100.", "single point with HSE06 (281 atoms): 192 s on one H200.", "single point with HSE06 (281 atoms): 257 s on one H100.", "single point with LAK, 2 runs (281 atoms): 858 to 2,635 s each on 32 vCPUs (AMD EPYC, AMD EPYC 9755).", "single point with PBEsol, 2 runs (281 atoms): 390 to 1,584 s each on 32 vCPUs (AMD EPYC, AMD EPYC 9755)."]}